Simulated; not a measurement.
{"formula": "C14H20N6O8S2Zn", "space_group": "P-1", "property": "electric field gradients and quadrupole couplings", "method": {"name": "r²SCAN+rVV10", "program": "dft", "known_error": "In our tests on 74 crystals, 83 quadrupole couplings of various elements lay typically 10% from the measured ones, and within 25% four times in five, though small ones can be far off."}, "notes": ["The gradients are for atoms at rest. Vzz is the tensor's principal value of largest size. A coupling is the size of eQVzz/h, for the isotope's tabulated quadrupole moment Q (Stone, IAEA, INDC(NDS)-0833, 2021). A site's number counts its element's sites in the structure's order.", "Our tests had no ²H, and no ¹⁴N in a molecule. Where water or a CH₃, NH₃ or NH₄ group turns, a measured coupling is an average, and can be far smaller.", "The remaining notes are on the crystal's structure and ground state.", "In a crystal of molecules, the gap in r²SCAN+rVV10 was typically 35 to 45% narrower than by G₀W₀ in our tests."], "caution": "Some of these results are doubtful; see the notes after them.", "structure": {"cell": {"a": 6.86, "b": 7.83, "c": 9.516, "alpha": 92.02, "beta": 90.33, "gamma": 104.99}, "sites": [["Zn", "1a", 0, 0, 0], ["C", "2i", 0.0849, 0.3423, 0.8532], ["C", "2i", 0.109, 0.1116, 0.7035], ["C", "2i", 0.1429, 0.4644, 0.7503], ["C", "2i", 0.169, 0.2236, 0.594], ["C", "2i", 0.1872, 0.4046, 0.6175], ["C", "2i", 0.251, 0.5274, 0.5071], ["C", "2i", 0.3363, 0.6159, 0.2983], ["O", "2i", 0.1926, 0.1826, 0.1417], ["O", "2i", 0.2376, 0.8798, 0.9459], ["O", "2i", 0.2776, 0.4656, 0.3761], ["O", "2i", 0.5032, 0.9239, 0.7328], ["N", "2i", 0.0679, 0.1693, 0.8315], ["N", "2i", 0.2889, 0.6992, 0.5138], ["N", "2i", 0.3422, 0.7564, 0.3815], ["H", "2i", 0.0515, 0.3837, 0.9579], ["H", "2i", 0.0923, 0.9704, 0.6903], ["H", "2i", 0.1526, 0.6029, 0.7739], ["H", "2i", 0.2028, 0.1718, 0.4925], ["H", "2i", 0.251, 0.3079, 0.1241], ["H", "2i", 0.2953, 0.8153, 0.0142], ["H", "2i", 0.3029, 0.1431, 0.186], ["H", "2i", 0.34, 0.9157, 0.8729], ["H", "2i", 0.4235, 0.8449, 0.6589], ["H", "2i", 0.4398, 0.9617, 0.3128], ["S", "2i", 0.3919, 0.6001, 0.1278]], "relaxed_in": "r²SCAN+rVV10", "starting_structure": "a measured one from the Crystallography Open Database"}, "values": {"sites": {"Zn": {"Vzz_1e21_V_per_m2": -4.75, "asymmetry": 0.53, "isotope": "67Zn", "quadrupole_coupling_size_MHz": 14.0, "highest_NQR_line_MHz": 4.0}, "C1": {"Vzz_1e21_V_per_m2": 3.17, "asymmetry": 0.75}, "C2": {"Vzz_1e21_V_per_m2": 3.08, "asymmetry": 0.8}, "C3": {"Vzz_1e21_V_per_m2": 2.81, "asymmetry": 0.19}, "C4": {"Vzz_1e21_V_per_m2": 2.66, "asymmetry": 0.21}, "C5": {"Vzz_1e21_V_per_m2": 2.77, "asymmetry": 0.66}, "C6": {"Vzz_1e21_V_per_m2": -2.75, "asymmetry": 0.77}, "C7": {"Vzz_1e21_V_per_m2": -3.15, "asymmetry": 0.48}, "O1": {"Vzz_1e21_V_per_m2": -14.1, "asymmetry": 0.64, "isotope": "17O", "quadrupole_coupling_size_MHz": 8.73, "highest_NQR_line_MHz": 2.45}, "O2": {"Vzz_1e21_V_per_m2": -14.5, "asymmetry": 0.65, "isotope": "17O", "quadrupole_coupling_size_MHz": 8.96, "highest_NQR_line_MHz": 2.51}, "O3": {"Vzz_1e21_V_per_m2": 13.3, "asymmetry": 0.15, "isotope": "17O", "quadrupole_coupling_size_MHz": 8.25, "highest_NQR_line_MHz": 2.46}, "O4": {"Vzz_1e21_V_per_m2": -11.6, "asymmetry": 0.86, "isotope": "17O", "quadrupole_coupling_size_MHz": 7.2, "highest_NQR_line_MHz": 1.95}, "N1": {"Vzz_1e21_V_per_m2": -6.83, "asymmetry": 0.13, "Vzz_axis": "at 59° to its shortest bond (to C)", "isotope": "14N", "quadrupole_coupling_size_MHz": 3.38, "highest_NQR_line_MHz": 2.64}, "N2": {"Vzz_1e21_V_per_m2": -8.56, "asymmetry": 0.45, "Vzz_axis": "at 40° to its shortest bond (to C)", "isotope": "14N", "quadrupole_coupling_size_MHz": 4.23, "highest_NQR_line_MHz": 3.65}, "N3": {"Vzz_1e21_V_per_m2": 7.69, "asymmetry": 0.87, "Vzz_axis": "at 50° to its shortest bond (to C)", "isotope": "14N", "quadrupole_coupling_size_MHz": 3.8, "highest_NQR_line_MHz": 3.68}, "H1": {"Vzz_1e21_V_per_m2": 2.83, "asymmetry": 0.09, "isotope": "2H", "quadrupole_coupling_size_MHz": 0.195, "highest_NQR_line_MHz": 0.151}, "H2": {"Vzz_1e21_V_per_m2": 2.78, "asymmetry": 0.07, "isotope": "2H", "quadrupole_coupling_size_MHz": 0.192, "highest_NQR_line_MHz": 0.148}, "H3": {"Vzz_1e21_V_per_m2": 2.79, "asymmetry": 0.06, "isotope": "2H", "quadrupole_coupling_size_MHz": 0.193, "highest_NQR_line_MHz": 0.148}, "H4": {"Vzz_1e21_V_per_m2": 2.85, "asymmetry": 0.06, "isotope": "2H", "quadrupole_coupling_size_MHz": 0.197, "highest_NQR_line_MHz": 0.151}, "H5": {"Vzz_1e21_V_per_m2": 3.53, "asymmetry": 0.13, "isotope": "2H", "quadrupole_coupling_size_MHz": 0.244, "highest_NQR_line_MHz": 0.191}, "H6": {"Vzz_1e21_V_per_m2": 3.62, "asymmetry": 0.14, "isotope": "2H", "quadrupole_coupling_size_MHz": 0.25, "highest_NQR_line_MHz": 0.196}, "H7": {"Vzz_1e21_V_per_m2": 3.18, "asymmetry": 0.16, "isotope": "2H", "quadrupole_coupling_size_MHz": 0.22, "highest_NQR_line_MHz": 0.174}, "H8": {"Vzz_1e21_V_per_m2": 3.18, "asymmetry": 0.15, "isotope": "2H", "quadrupole_coupling_size_MHz": 0.22, "highest_NQR_line_MHz": 0.173}, "H9": {"Vzz_1e21_V_per_m2": 3.35, "asymmetry": 0.12, "isotope": "2H", "quadrupole_coupling_size_MHz": 0.232, "highest_NQR_line_MHz": 0.181}, "H10": {"Vzz_1e21_V_per_m2": 2.8, "asymmetry": 0.14, "isotope": "2H", "quadrupole_coupling_size_MHz": 0.194, "highest_NQR_line_MHz": 0.152}, "S": {"Vzz_1e21_V_per_m2": 21.5, "asymmetry": 0.32, "isotope": "33S", "quadrupole_coupling_size_MHz": 36.0, "highest_NQR_line_MHz": 18.3}}}, "ground_state": {"method": "r²SCAN+rVV10", "program": "dft", "energy_above_hull_meV_per_atom": 219, "magnetic_order": "none"}, "notes_on_the_results": {"notes": ["By Löwdin's projections, N1's p orbital along the axis of Vzz holds 1.58 electrons, and the two across it 1.19 each on average; N2's p orbital along the axis of Vzz holds 1.52 electrons, and the two across it 1.12 each on average; N3's p orbital along the axis of Vzz holds 1.00 electrons, and the two across it 1.40 each on average. These counts move charge from anions to cations, so they compare only between sites with like neighbours, and to about 0.03 electron. In our tests such counts followed large changes of a gradient, but not always those of about 10%.", "Where the asymmetry is near 1, Vzz's sign and axis say little.", "The remaining notes are on the crystal's structure and ground state.", "Its volume ends 6% smaller than in the measured structure from which it began. The calculation leaves out thermal and zero-point expansion."]}, "run_times": {"this_property": ["r²SCAN+rVV10 single point with electric field gradients (51 atoms, 80 k-points): 22 s on 16 vCPUs (AMD EPYC).", "r²SCAN+rVV10 single point (51 atoms, 80 k-points): 41 s on 16 vCPUs (AMD EPYC).", "Together these used 17 vCPU-minutes."]}}